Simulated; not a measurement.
{"formula": "KLi3Pa4S12", "space_group": "Im-3", "property": "relaxed structure and formation energy", "method": {"name": "r²SCAN", "program": "dft", "known_error": "On compounds of Pa to Cm in our tests, with or without rVV10, it missed over 50 measured formation enthalpies by 0.07 to 0.08 eV per atom and 147 volumes by 2.2% on average. Its competing phases and elements may have used any of our builds. Put on one zero, their energies agreed within 0.13 meV per atom in nine of ten, but about one magnetic run in fifty ended in another state."}, "notes": ["A learned potential took the relaxation's first steps, and DFT finished it. No distortion of lower symmetry was looked for, except any that an order of spins or orbitals brings, so the crystal may be unstable against one.", "The values with spin–orbit coupling rest on a further run, with no atom moved. All the others leave it out. With Pa to Cm we haven't tested the coupling's effect on the formation energy against measurement, and it can differ much between functionals and between programs.", "The hull is built from a list of measured and predicted phases of these elements, in the same method. Most of those were relaxed by a learned potential and then loosely by DFT, which in a few left the potential's cell as it was.", "In our tests the cohesive energies of Th to Cm missed by up to 1 eV per atom.", "The formation energy is relative to bcc K, bcc Li, tetragonal Pa and orthorhombic S₈.", "Our list of phases has no other structure of this formula, so none was compared.", "Few compounds of Pa have been made, so a missing competing phase is likelier than usual.", "Protactinium has no stable isotope, so this crystal is radioactive.", "The gap in r²SCAN is typically 20 to 30% too narrow, by our tests.", "With spin–orbit coupling a gap in r²SCAN is usually too narrow, so it needn't be nearer the real one than the gap without."], "structure": {"cell": {"a": 9.914}, "sites": [["K", "2a", 0, 0, 0], ["Li", "6b", 0, 0.5, 0.5], ["Pa", "8c", 0.25, 0.25, 0.25], ["S", "24g", 0, 0.1787, 0.3067]], "relaxed_in": "r²SCAN", "before_relaxation": {"source": "a calculated one from the Alexandria database", "space_group": "Im-3", "cell": {"a": 9.937}, "sites": [["K", "2a", 0, 0, 0], ["Li", "6b", 0, 0.5, 0.5], ["Pa", "8c", 0.25, 0.25, 0.25], ["S", "24g", 0, 0.179, 0.3066]]}}, "values": {"formation_energy_eV_per_atom": -1.696, "energy_above_hull_meV_per_atom": 54, "cohesive_energy_eV_per_atom": 5.02, "band_gap_eV": 1.98, "gap_is_direct": false, "least_direct_gap_eV": 2.02, "density_g_per_cm3": 4.67, "volume_Å3_per_atom": 24.36, "magnetic_order": "none", "formation_energy_with_spin_orbit_eV_per_atom": -1.708, "band_gap_with_spin_orbit_eV": 1.73, "least_direct_gap_with_spin_orbit_eV": 1.76, "dimensions_of_bonding": 3, "is_polar": false, "nearest_neighbours_Å": {"Li–S": 2.61, "Pa–S": 2.64, "K–S": 3.52}, "neighbours": {"K": "12 S at 3.52 Å [KS₁₂ icosahedron]", "Li": "4 S at 2.61 Å [LiS₄ square, angles 86 to 94°]", "Pa": "6 S at 2.64 Å [PaS₆ octahedron]", "S": "1 Li at 2.61 Å, 2 Pa at 2.64 Å and 1 K at 3.52 Å"}, "lowest_mixture_of_other_formulas": [{"formula": "Li3PaS4", "space_group": "P2/c", "share_of_atoms": 0.4, "formation_energy_eV_per_atom": -1.694, "structure_is_from": "Alexandria"}, {"formula": "Pa2S5", "space_group": "C2/c", "share_of_atoms": 0.35, "formation_energy_eV_per_atom": -1.766, "structure_is_from": "Alexandria"}, {"formula": "KPaS3", "space_group": "R-3", "share_of_atoms": 0.25, "formation_energy_eV_per_atom": -1.817, "structure_is_by_analogy": true}], "energy_above_that_mixture_meV_per_atom": 54}, "notes_on_the_results": {"notes": ["Through its 4 S, Li shares corners with 8 Pa. Through its 6 S, Pa shares corners with 6 Li and 6 Pa (Pa–S–Pa 140°). That count leaves out K.", "No moments survive from a start with parallel spins.", "The band gap is indirect, from a point near k = (0.6, 0.4, 0.07) to Γ. The least direct gap lies at a point near k = (0.6, 0, 0). Here k is in the reciprocal axes of the conventional cell."]}, "run_times": {"relaxation_and_ground_state": ["The learned potential PET-MAD, first guess at the structure, which DFT may not use (20 atoms): 15 s on 4 vCPUs (AMD EPYC).", "r²SCAN single point, 3 runs (20 atoms): from 18 s (3×3×3 k-mesh) to 32 s (5×5×5 k-mesh) on 4 vCPUs (Intel Xeon), summing to 75 s.", "r²SCAN relaxation (20 atoms, 3×3×3 k-mesh, 5 steps): 45 s on 4 vCPUs (Intel Xeon).", "r²SCAN single point with band energies, 2 runs (20 atoms, 3×3×3 k-mesh): 11 s (bands at 25 k-points) and 19 s (bands at 51 k-points) on 16 vCPUs (Intel Xeon).", "r²SCAN single point with band energies (20 atoms, 3×3×3 k-mesh, bands at 19 k-points): 62 s on 4 vCPUs (Intel Xeon).", "r²SCAN+SOC single point with band energies, 2 runs (20 atoms, 3×3×3 k-mesh): 16 s (bands at 10 k-points) and 27 s (with a search for the band edges over many further k-points) on 16 vCPUs (Intel Xeon).", "Together these used 33 vCPU-minutes."]}}